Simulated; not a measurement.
{"material": "amorphous Ta₀.₆Nb₀.₄O₂.₅ on 4H-SiC", "family": "amorphous insulators on GaN and silicon carbide", "design": {"channel": "4H-SiC", "host": "Ta", "guest": "Nb", "share": 0.4, "nitrogen": 0}, "what": "one periodic stack of amorphous Ta₀.₆Nb₀.₄O₂.₅ and 4H-SiC(0001), with two interfaces", "formula": "Nb10Ta16C120H24O77Si120", "method": "Quenched from the melt with the learned potential PET-MAD, and partly relaxed in r²SCAN with the channel's inner planes held. The barriers use this stack's line-up, HSE06 edges for the channel, and dielectric-dependent PBE0 edges for the vibrating glass. The channel is two mirrored halves, whose backs are capped with hydrogen and face each other across a gap.", "check_against_measurements": {"summary": "Barriers for holes were compared with 18 photoemission values from three groups, mostly of simple oxides on GaN. A change of insulator within one group's values was 0.63 eV off, against 1.03 eV for predicting no change, but among the metal oxides alone it was hardly better than predicting no change. Barriers for electrons failed the same check (1.6 eV off, no better than no change), and oxynitrides, the interface's own dipole and the other properties are unchecked.", "properties": {"barrier for holes": {"bar": "missed, with an error in a change of 0.63 eV, where 0.5 was allowed and predicting no change gives 1.03", "least_change_taken_as_resolved": "0.65 eV"}}, "failed": {"barrier for electrons": "an error in a change of 1.63 eV, against a bar of 0.50 and 1.60 for predicting no change"}}, "known_limit": "Against 12 measured cases on GaN and SiC, ten of this method's conduction edges were within about 0.8 eV, as often high as low. MgO's was about 3 eV too low, and that of an oxide of Al and Ti 1.5 eV too high. So a change in the barrier for electrons between insulators was no better than predicting none.", "caveats": ["By our own rule, a cell is partly crystallised if its cations' strongest Bragg peak is over half a perfect crystal's. Glassy ones have 0.15 to 0.4 of it, and some lie between.", "The hybrid's gaps of these glasses can miss those of real films by about 2 eV either way. Silica's is 9.9 eV against a measured 8.9 (Afanas'ev and Stesmans, 2000), and MgO's barriers on GaN are 2.3 eV for holes and 0.1 for electrons, against a measured 1.2 and 2.8 (Supardan and colleagues, 2019)."], "quench_ps": 14.1, "partly_crystallised": false, "strongest_bragg_peak_of_the_cations": 0.287, "barriers_ev": {"electrons": 0.335, "holes": 1.961}, "r2scan_gap_at_one_k_point_ev": 2.483, "largest_force_left_ev_angstrom": 0.137, "structure_from_learned_potential": {"lattice_angstrom": [[9.228, 5.328, 0.0], [-9.228, 5.328, 0.0], [0.0, 0.0, 46.035]], "sites_fractional": [["Si", 0.999, 0.5001, 0.5944], ["Si", 0.1675, 0.8361, 0.5954], ["Si", 0.0064, 0.0043, 0.5956], ["Si", 0.1676, 0.3372, 0.5939], ["Si", 0.3343, 0.6658, 0.5955], ["Si", 0.3354, 0.1706, 0.5949], ["Si", 0.5014, 0.504, 0.5948], ["Si", 0.669, 0.8337, 0.5957], ["Si", 0.5029, 0.0033, 0.5961], ["Si", 0.6651, 0.3333, 0.595], ["Si", 0.8388, 0.6691, 0.5956], ["Si", 0.8319, 0.1631, 0.5958], ["C", 0.1681, 0.6683, 0.5819], ["C", 0.3357, 0.0024, 0.5822], ["C", 0.1697, 0.1705, 0.5813], ["C", 0.3351, 0.5023, 0.5806], ["C", 0.5014, 0.8349, 0.5825], ["C", 0.5005, 0.3363, 0.5815], ["C", 0.6706, 0.6689, 0.5821], ["C", 0.836, 0.9993, 0.5822], ["C", 0.668, 0.1676, 0.5815], ["C", 0.8327, 0.5, 0.5817], ["C", 0.0024, 0.8363, 0.5813], ["C", 0.9973, 0.332, 0.5816], ["Si", 0.1671, 0.6671, 0.5408], ["Si", 0.3338, 0.0002, 0.5409], ["Si", 0.1673, 0.1672, 0.5405], ["Si", 0.3337, 0.5004, 0.5403], ["Si", 0.5001, 0.8337, 0.5411], ["Si", 0.4998, 0.3338, 0.5406], ["Si", 0.6676, 0.6673, 0.5409], ["Si", 0.8337, 0.9996, 0.5409], ["Si", 0.6669, 0.1667, 0.5407], ["Si", 0.833, 0.4998, 0.5407], ["Si", 0.0002, 0.8339, 0.5407], ["Si", 0.9989, 0.3328, 0.5406], ["C", 0.1667, 0.5, 0.527], ["C", 0.3333, 0.8333, 0.527], ["C", 0.1667, 1.0, 0.527], ["C", 0.3333, 0.3333, 0.527], ["C", 0.5, 0.6667, 0.527], ["C", 0.5, 0.1667, 0.527], ["C", 0.6667, 0.5, 0.527], ["C", 0.8333, 0.8333, 0.527], ["C", 0.6667, 1.0, 0.527], ["C", 0.8333, 0.3333, 0.527], ["C", 0.0, 0.6667, 0.527], ["C", 0.0, 0.1667, 0.527], ["Si", 0.1667, 0.5, 0.4859], ["Si", 0.3333, 0.8333, 0.4859], ["Si", 0.1667, 1.0, 0.4859], ["Si", 0.3333, 0.3333, 0.4859], ["Si", 0.5, 0.6667, 0.4859], ["Si", 0.5, 0.1667, 0.4859], ["Si", 0.6667, 0.5, 0.4859], ["Si", 0.8333, 0.8333, 0.4859], ["Si", 0.6667, 1.0, 0.4859], ["Si", 0.8333, 0.3333, 0.4859], ["Si", 0.0, 0.6667, 0.4859], ["Si", 0.0, 0.1667, 0.4859], ["C", 0.1667, 0.6667, 0.4722], ["C", 0.3333, 0.0, 0.4722], ["C", 0.1667, 0.1667, 0.4722], ["C", 0.3333, 0.5, 0.4722], ["C", 0.5, 0.8333, 0.4722], ["C", 0.5, 0.3333, 0.4722], ["C", 0.6667, 0.6667, 0.4722], ["C", 0.8333, 0.0, 0.4722], ["C", 0.6667, 0.1667, 0.4722], ["C", 0.8333, 0.5, 0.4722], ["C", 0.0, 0.8333, 0.4722], ["C", 0.0, 0.3333, 0.4722], ["Si", 0.1667, 0.6667, 0.4312], ["Si", 0.3333, 0.0, 0.4312], ["Si", 0.1667, 0.1667, 0.4312], ["Si", 0.3333, 0.5, 0.4312], ["Si", 0.5, 0.8333, 0.4312], ["Si", 0.5, 0.3333, 0.4312], ["Si", 0.6667, 0.6667, 0.4312], ["Si", 0.8333, 0.0, 0.4312], ["Si", 0.6667, 0.1667, 0.4312], ["Si", 0.8333, 0.5, 0.4312], ["Si", 0.0, 0.8333, 0.4312], ["Si", 0.0, 0.3333, 0.4312], ["C", 1.0, 0.5, 0.4177], ["C", 0.1667, 0.8333, 0.4177], ["C", 0.0, 0.0, 0.4177], ["C", 0.1667, 0.3333, 0.4177], ["C", 0.3333, 0.6667, 0.4177], ["C", 0.3333, 0.1667, 0.4177], ["C", 0.5, 0.5, 0.4177], ["C", 0.6667, 0.8333, 0.4177], ["C", 0.5, 1.0, 0.4177], ["C", 0.6667, 0.3333, 0.4177], ["C", 0.8333, 0.6667, 0.4177], ["C", 0.8333, 0.1667, 0.4177], ["Si", 1.0, 0.5, 0.3765], ["Si", 0.1667, 0.8333, 0.3765], ["Si", 0.0, 0.0, 0.3765], ["Si", 0.1667, 0.3333, 0.3765], ["Si", 0.3333, 0.6667, 0.3765], ["Si", 0.3333, 0.1667, 0.3765], ["Si", 0.5, 0.5, 0.3765], ["Si", 0.6667, 0.8333, 0.3765], ["Si", 0.5, 1.0, 0.3765], ["Si", 0.6667, 0.3333, 0.3765], ["Si", 0.8333, 0.6667, 0.3765], ["Si", 0.8333, 0.1667, 0.3765], ["C", 0.1667, 0.6667, 0.3628], ["C", 0.3333, 0.0, 0.3628], ["C", 0.1667, 0.1667, 0.3628], ["C", 0.3333, 0.5, 0.3628], ["C", 0.5, 0.8333, 0.3628], ["C", 0.5, 0.3333, 0.3628], ["C", 0.6667, 0.6667, 0.3628], ["C", 0.8333, 0.0, 0.3628], ["C", 0.6667, 0.1667, 0.3628], ["C", 0.8333, 0.5, 0.3628], ["C", 0.0, 0.8333, 0.3628], ["C", 0.0, 0.3333, 0.3628], ["H", 0.1667, 0.6667, 0.3396], ["H", 0.3333, 0.0, 0.3396], ["H", 0.1667, 0.1667, 0.3396], ["H", 0.3333, 0.5, 0.3396], ["H", 0.5, 0.8333, 0.3396], ["H", 0.5, 0.3333, 0.3396], ["H", 0.6667, 0.6667, 0.3396], ["H", 0.8333, 0.0, 0.3396], ["H", 0.6667, 0.1667, 0.3396], ["H", 0.8333, 0.5, 0.3396], ["H", 0.0, 0.8333, 0.3396], ["H", 0.0, 0.3333, 0.3396], ["Si", 0.9945, 0.5001, 0.9979], ["Si", 0.1698, 0.8419, 0.9984], ["Si", 0.9974, 0.0001, 0.0007], ["Si", 0.1669, 0.3369, 0.002], ["Si", 0.3291, 0.6666, 0.0009], ["Si", 0.3329, 0.17, 0.0016], ["Si", 0.4991, 0.5045, 0.9997], ["Si", 0.6641, 0.832, 0.9995], ["Si", 0.5027, 0.0018, 0.0017], ["Si", 0.6662, 0.3328, 0.0], ["Si", 0.832, 0.6638, 0.9985], ["Si", 0.8345, 0.1672, 0.9996], ["C", 0.1628, 0.6692, 0.0118], ["C", 0.3353, 0.0026, 0.0141], ["C", 0.1641, 0.1676, 0.0146], ["C", 0.3325, 0.5021, 0.0144], ["C", 0.4983, 0.8323, 0.0139], ["C", 0.5012, 0.3374, 0.0132], ["C", 0.6683, 0.6685, 0.0131], ["C", 0.8302, 0.9991, 0.0134], ["C", 0.6691, 0.1685, 0.014], ["C", 0.8311, 0.4995, 0.0135], ["C", 0.9992, 0.8333, 0.0124], ["C", 0.9987, 0.3359, 0.0134], ["Si", 0.1654, 0.6671, 0.0539], ["Si", 0.3334, 1.0, 0.0549], ["Si", 0.166, 0.1667, 0.0552], ["Si", 0.3333, 0.5004, 0.0551], ["Si", 0.4998, 0.833, 0.0549], ["Si", 0.5008, 0.3346, 0.0545], ["Si", 0.6674, 0.6671, 0.0543], ["Si", 0.8325, 0.9996, 0.0546], ["Si", 0.6676, 0.1674, 0.0549], ["Si", 0.833, 0.4999, 0.0544], ["Si", 0.9997, 0.8329, 0.0541], ["Si", 0.9993, 0.3341, 0.0545], ["C", 0.1667, 0.5, 0.0683], ["C", 0.3333, 0.8333, 0.0683], ["C", 0.1667, 1.0, 0.0683], ["C", 0.3333, 0.3333, 0.0683], ["C", 0.5, 0.6667, 0.0683], ["C", 0.5, 0.1667, 0.0683], ["C", 0.6667, 0.5, 0.0683], ["C", 0.8333, 0.8333, 0.0683], ["C", 0.6667, 1.0, 0.0683], ["C", 0.8333, 0.3333, 0.0683], ["C", 0.0, 0.6667, 0.0683], ["C", 0.0, 0.1667, 0.0683], ["Si", 0.1667, 0.5, 0.1094], ["Si", 0.3333, 0.8333, 0.1094], ["Si", 0.1667, 1.0, 0.1094], ["Si", 0.3333, 0.3333, 0.1094], ["Si", 0.5, 0.6667, 0.1094], ["Si", 0.5, 0.1667, 0.1094], ["Si", 0.6667, 0.5, 0.1094], ["Si", 0.8333, 0.8333, 0.1094], ["Si", 0.6667, 1.0, 0.1094], ["Si", 0.8333, 0.3333, 0.1094], ["Si", 0.0, 0.6667, 0.1094], ["Si", 0.0, 0.1667, 0.1094], ["C", 0.1667, 0.6667, 0.1231], ["C", 0.3333, 0.0, 0.1231], ["C", 0.1667, 0.1667, 0.1231], ["C", 0.3333, 0.5, 0.1231], ["C", 0.5, 0.8333, 0.1231], ["C", 0.5, 0.3333, 0.1231], ["C", 0.6667, 0.6667, 0.1231], ["C", 0.8333, 0.0, 0.1231], ["C", 0.6667, 0.1667, 0.1231], ["C", 0.8333, 0.5, 0.1231], ["C", 0.0, 0.8333, 0.1231], ["C", 0.0, 0.3333, 0.1231], ["Si", 0.1667, 0.6667, 0.1641], ["Si", 0.3333, 0.0, 0.1641], ["Si", 0.1667, 0.1667, 0.1641], ["Si", 0.3333, 0.5, 0.1641], ["Si", 0.5, 0.8333, 0.1641], ["Si", 0.5, 0.3333, 0.1641], ["Si", 0.6667, 0.6667, 0.1641], ["Si", 0.8333, 0.0, 0.1641], ["Si", 0.6667, 0.1667, 0.1641], ["Si", 0.8333, 0.5, 0.1641], ["Si", 0.0, 0.8333, 0.1641], ["Si", 0.0, 0.3333, 0.1641], ["C", 1.0, 0.5, 0.1776], ["C", 0.1667, 0.8333, 0.1776], ["C", 0.0, 0.0, 0.1776], ["C", 0.1667, 0.3333, 0.1776], ["C", 0.3333, 0.6667, 0.1776], ["C", 0.3333, 0.1667, 0.1776], ["C", 0.5, 0.5, 0.1776], ["C", 0.6667, 0.8333, 0.1776], ["C", 0.5, 1.0, 0.1776], ["C", 0.6667, 0.3333, 0.1776], ["C", 0.8333, 0.6667, 0.1776], ["C", 0.8333, 0.1667, 0.1776], ["Si", 1.0, 0.5, 0.2188], ["Si", 0.1667, 0.8333, 0.2188], ["Si", 0.0, 0.0, 0.2188], ["Si", 0.1667, 0.3333, 0.2188], ["Si", 0.3333, 0.6667, 0.2188], ["Si", 0.3333, 0.1667, 0.2188], ["Si", 0.5, 0.5, 0.2188], ["Si", 0.6667, 0.8333, 0.2188], ["Si", 0.5, 1.0, 0.2188], ["Si", 0.6667, 0.3333, 0.2188], ["Si", 0.8333, 0.6667, 0.2188], ["Si", 0.8333, 0.1667, 0.2188], ["C", 0.1667, 0.6667, 0.2325], ["C", 0.3333, 0.0, 0.2325], ["C", 0.1667, 0.1667, 0.2325], ["C", 0.3333, 0.5, 0.2325], ["C", 0.5, 0.8333, 0.2325], ["C", 0.5, 0.3333, 0.2325], ["C", 0.6667, 0.6667, 0.2325], ["C", 0.8333, 0.0, 0.2325], ["C", 0.6667, 0.1667, 0.2325], ["C", 0.8333, 0.5, 0.2325], ["C", 0.0, 0.8333, 0.2325], ["C", 0.0, 0.3333, 0.2325], ["H", 0.1667, 0.6667, 0.2557], ["H", 0.3333, 0.0, 0.2557], ["H", 0.1667, 0.1667, 0.2557], ["H", 0.3333, 0.5, 0.2557], ["H", 0.5, 0.8333, 0.2557], ["H", 0.5, 0.3333, 0.2557], ["H", 0.6667, 0.6667, 0.2557], ["H", 0.8333, 0.0, 0.2557], ["H", 0.6667, 0.1667, 0.2557], ["H", 0.8333, 0.5, 0.2557], ["H", 0.0, 0.8333, 0.2557], ["H", 0.0, 0.3333, 0.2557], ["Ta", 0.6835, 0.4982, 0.7074], ["O", 0.1764, 0.4225, 0.7881], ["O", 0.6435, 0.3195, 0.6301], ["O", 0.1576, 0.8396, 0.6307], ["O", 0.6448, 0.8195, 0.9635], ["O", 0.0098, 0.1032, 0.8015], ["O", 0.5043, 0.5233, 0.63], ["Ta", 0.1731, 0.056, 0.6617], ["O", 0.9675, 0.6277, 0.9045], ["O", 0.5428, 0.3325, 0.6872], ["O", 0.4353, 0.1487, 0.8231], ["O", 0.8008, 0.341, 0.8577], ["O", 0.6811, 0.4259, 0.8102], ["O", 0.7889, 0.0043, 0.6929], ["Nb", 0.7139, 0.9933, 0.7329], ["O", 0.0844, 0.4208, 0.7317], ["Ta", 0.5123, 0.617, 0.7613], ["O", 0.0454, 0.8747, 0.6793], ["O", 0.13, 0.2031, 0.7422], ["O", 0.3765, 0.6788, 0.7699], ["Nb", 0.5472, 0.8814, 0.8724], ["O", 0.8051, 0.7435, 0.8887], ["O", 0.7372, 0.0345, 0.8596], ["Ta", 0.6081, 0.5775, 0.8841], ["O", 0.9718, 0.2357, 0.9097], ["O", 0.0766, 0.5596, 0.8229], ["Ta", 0.8431, 0.5177, 0.9336], ["O", 0.6767, 0.4931, 0.9132], ["O", 0.2496, 0.2614, 0.8315], ["Ta", 0.826, 0.2091, 0.8823], ["O", 0.521, 0.8247, 0.6749], ["Ta", 0.5022, 0.649, 0.6603], ["O", 0.4697, 0.7932, 0.9106], ["O", 0.9927, 0.2586, 0.8561], ["O", 0.6498, 0.1467, 0.6778], ["O", 0.815, 0.134, 0.631], ["Ta", 0.615, 0.1528, 0.9363], ["O", 0.6632, 0.8163, 0.7532], ["Nb", 0.0588, 0.1416, 0.8412], ["O", 0.4584, 0.0051, 0.8706], ["O", 0.7742, 0.4032, 0.7302], ["O", 0.0083, 0.9759, 0.8619], ["O", 0.5545, 0.9914, 0.7305], ["O", 0.4381, 0.1156, 0.9207], ["Ta", 0.0295, 0.1823, 0.9433], ["O", 0.8587, 0.5902, 0.6872], ["O", 0.8466, 0.1644, 0.9637], ["O", 0.3243, 0.1683, 0.9669], ["O", 0.3298, 0.6631, 0.9648], ["O", 0.6596, 0.8313, 0.6318], ["Nb", 0.9089, 0.385, 0.7522], ["O", 0.1602, 0.3375, 0.9658], ["O", 0.6212, 0.6216, 0.6855], ["Ta", 0.1478, 0.4867, 0.6558], ["O", 0.0567, 0.5964, 0.7633], ["O", 0.5254, 0.4321, 0.8555], ["O", 0.8947, 0.6409, 0.8452], ["O", 0.7803, 0.3186, 0.9152], ["Ta", 0.9908, 0.7879, 0.8764], ["Nb", 0.349, 0.9472, 0.8355], ["Ta", 0.2035, 0.645, 0.7895], ["O", 0.5167, 0.0185, 0.6319], ["O", 0.4301, 0.816, 0.8378], ["O", 0.8603, 0.6713, 0.6307], ["O", 0.5124, 0.5393, 0.7968], ["O", 0.1672, 0.8614, 0.8503], ["O", 0.0494, 0.3405, 0.6816], ["Nb", 0.1927, 0.3536, 0.713], ["O", 0.6698, 0.3212, 0.9638], ["Nb", 0.4809, 0.6786, 0.9414], ["Nb", 0.4858, 0.3477, 0.8169], ["O", 0.647, 0.5631, 0.7417], ["O", 0.1617, 0.3537, 0.6287], ["Ta", 0.8712, 0.4715, 0.8271], ["O", 0.3395, 0.1704, 0.6309], ["O", 0.4623, 0.5493, 0.9104], ["O", 0.3681, 0.4725, 0.7341], ["O", 0.2716, 0.8393, 0.7978], ["Nb", 0.008, 0.7026, 0.6601], ["Ta", 0.2426, 0.0313, 0.9349], ["O", 0.5238, 0.0138, 0.9662], ["O", 0.6733, 0.0574, 0.9092], ["Ta", 0.5164, 0.1864, 0.6598], ["O", 0.1622, 0.1477, 0.9217], ["O", 0.1343, 0.6436, 0.675], ["O", 0.8305, 0.6451, 0.963], ["O", 0.0343, 0.0236, 0.6307], ["O", 0.3214, 0.5162, 0.6793], ["O", 0.4921, 0.5268, 0.9651], ["O", 0.1853, 0.8757, 0.9632], ["O", 0.1892, 0.1992, 0.6857], ["O", 0.9736, 0.4959, 0.9626], ["Ta", 0.6813, 0.0028, 0.6604], ["O", 0.9951, 0.0107, 0.9649], ["O", 0.0061, 0.5077, 0.6301], ["O", 0.3382, 0.047, 0.676], ["O", 0.5802, 0.7235, 0.8653], ["O", 0.3613, 0.2736, 0.7814], ["O", 0.8621, 0.3634, 0.7915], ["Nb", 0.1792, 0.2573, 0.7814], ["O", 0.3327, 0.6491, 0.6311], ["O", 0.8437, 0.1807, 0.7488], ["O", 0.1356, 0.8996, 0.9055]]}, "structure_after_r2scan": {"lattice_angstrom": [[9.228, 5.328, 0.0], [-9.228, 5.328, 0.0], [0.0, 0.0, 46.035]], "sites_fractional": [["Si", 0.9983, 0.4987, 0.5949], ["Si", 0.1663, 0.8353, 0.5955], ["Si", 0.004, 0.0016, 0.595], ["Si", 0.1653, 0.3351, 0.5946], ["Si", 0.3331, 0.6634, 0.5959], ["Si", 0.3347, 0.1682, 0.5945], ["Si", 0.5005, 0.5013, 0.5946], ["Si", 0.668, 0.8311, 0.5955], ["Si", 0.5017, 0.0006, 0.5958], ["Si", 0.6639, 0.3308, 0.5951], ["Si", 0.8372, 0.6667, 0.5953], ["Si", 0.8307, 0.1609, 0.5957], ["C", 0.1673, 0.6671, 0.5825], ["C", 0.3346, 0.0002, 0.5821], ["C", 0.1686, 0.1694, 0.5816], ["C", 0.3333, 0.4996, 0.581], ["C", 0.5001, 0.8323, 0.5827], ["C", 0.4999, 0.3344, 0.5815], ["C", 0.6695, 0.6667, 0.582], ["C", 0.8345, 0.9975, 0.582], ["C", 0.6671, 0.1657, 0.5816], ["C", 0.832, 0.4977, 0.582], ["C", 0.001, 0.8341, 0.5812], ["C", 0.9962, 0.3307, 0.5819], ["Si", 0.167, 0.6669, 0.541], ["Si", 0.3336, 0.9997, 0.5408], ["Si", 0.1672, 0.1674, 0.5406], ["Si", 0.3332, 0.4998, 0.5405], ["Si", 0.4997, 0.833, 0.5411], ["Si", 0.4997, 0.3335, 0.5405], ["Si", 0.6676, 0.667, 0.5408], ["Si", 0.8334, 0.9992, 0.5408], ["Si", 0.6669, 0.1665, 0.5408], ["Si", 0.8329, 0.4992, 0.5408], ["Si", 1.0, 0.8334, 0.5406], ["Si", 0.9986, 0.3325, 0.5408], ["C", 0.1667, 0.5, 0.527], ["C", 0.3333, 0.8333, 0.527], ["C", 0.1667, 1.0, 0.527], ["C", 0.3333, 0.3333, 0.527], ["C", 0.5, 0.6667, 0.527], ["C", 0.5, 0.1667, 0.527], ["C", 0.6667, 0.5, 0.527], ["C", 0.8333, 0.8333, 0.527], ["C", 0.6667, 1.0, 0.527], ["C", 0.8333, 0.3333, 0.527], ["C", 0.0, 0.6667, 0.527], ["C", 0.0, 0.1667, 0.527], ["Si", 0.1667, 0.5, 0.4859], ["Si", 0.3333, 0.8333, 0.4859], ["Si", 0.1667, 1.0, 0.4859], ["Si", 0.3333, 0.3333, 0.4859], ["Si", 0.5, 0.6667, 0.4859], ["Si", 0.5, 0.1667, 0.4859], ["Si", 0.6667, 0.5, 0.4859], ["Si", 0.8333, 0.8333, 0.4859], ["Si", 0.6667, 1.0, 0.4859], ["Si", 0.8333, 0.3333, 0.4859], ["Si", 0.0, 0.6667, 0.4859], ["Si", 0.0, 0.1667, 0.4859], ["C", 0.1667, 0.6667, 0.4722], ["C", 0.3333, 0.0, 0.4722], ["C", 0.1667, 0.1667, 0.4722], ["C", 0.3333, 0.5, 0.4722], ["C", 0.5, 0.8333, 0.4722], ["C", 0.5, 0.3333, 0.4722], ["C", 0.6667, 0.6667, 0.4722], ["C", 0.8333, 0.0, 0.4722], ["C", 0.6667, 0.1667, 0.4722], ["C", 0.8333, 0.5, 0.4722], ["C", 0.0, 0.8333, 0.4722], ["C", 0.0, 0.3333, 0.4722], ["Si", 0.1667, 0.6667, 0.4312], ["Si", 0.3333, 0.0, 0.4312], ["Si", 0.1667, 0.1667, 0.4312], ["Si", 0.3333, 0.5, 0.4312], ["Si", 0.5, 0.8333, 0.4312], ["Si", 0.5, 0.3333, 0.4312], ["Si", 0.6667, 0.6667, 0.4312], ["Si", 0.8333, 0.0, 0.4312], ["Si", 0.6667, 0.1667, 0.4312], ["Si", 0.8333, 0.5, 0.4312], ["Si", 0.0, 0.8333, 0.4312], ["Si", 0.0, 0.3333, 0.4312], ["C", 1.0, 0.5, 0.4177], ["C", 0.1667, 0.8333, 0.4177], ["C", 0.0, 0.0, 0.4177], ["C", 0.1667, 0.3333, 0.4177], ["C", 0.3333, 0.6667, 0.4177], ["C", 0.3333, 0.1667, 0.4177], ["C", 0.5, 0.5, 0.4177], ["C", 0.6667, 0.8333, 0.4177], ["C", 0.5, 1.0, 0.4177], ["C", 0.6667, 0.3333, 0.4177], ["C", 0.8333, 0.6667, 0.4177], ["C", 0.8333, 0.1667, 0.4177], ["Si", 1.0, 0.5, 0.3765], ["Si", 0.1667, 0.8333, 0.3765], ["Si", 0.0, 0.0, 0.3765], ["Si", 0.1667, 0.3333, 0.3765], ["Si", 0.3333, 0.6667, 0.3765], ["Si", 0.3333, 0.1667, 0.3765], ["Si", 0.5, 0.5, 0.3765], ["Si", 0.6667, 0.8333, 0.3765], ["Si", 0.5, 1.0, 0.3765], ["Si", 0.6667, 0.3333, 0.3765], ["Si", 0.8333, 0.6667, 0.3765], ["Si", 0.8333, 0.1667, 0.3765], ["C", 0.1667, 0.6667, 0.3628], ["C", 0.3333, 0.0, 0.3628], ["C", 0.1667, 0.1667, 0.3628], ["C", 0.3333, 0.5, 0.3628], ["C", 0.5, 0.8333, 0.3628], ["C", 0.5, 0.3333, 0.3628], ["C", 0.6667, 0.6667, 0.3628], ["C", 0.8333, 0.0, 0.3628], ["C", 0.6667, 0.1667, 0.3628], ["C", 0.8333, 0.5, 0.3628], ["C", 0.0, 0.8333, 0.3628], ["C", 0.0, 0.3333, 0.3628], ["H", 0.1667, 0.6667, 0.3396], ["H", 0.3333, 0.0, 0.3396], ["H", 0.1667, 0.1667, 0.3396], ["H", 0.3333, 0.5, 0.3396], ["H", 0.5, 0.8333, 0.3396], ["H", 0.5, 0.3333, 0.3396], ["H", 0.6667, 0.6667, 0.3396], ["H", 0.8333, 0.0, 0.3396], ["H", 0.6667, 0.1667, 0.3396], ["H", 0.8333, 0.5, 0.3396], ["H", 0.0, 0.8333, 0.3396], ["H", 0.0, 0.3333, 0.3396], ["Si", 0.9962, 0.4993, 0.9982], ["Si", 0.1711, 0.8413, 0.9983], ["Si", 0.996, 0.9976, 0.0012], ["Si", 0.1657, 0.3344, 0.0017], ["Si", 0.33, 0.6652, 0.0005], ["Si", 0.3337, 0.1686, 0.0017], ["Si", 0.499, 0.5029, 0.9997], ["Si", 0.6643, 0.8307, 0.9998], ["Si", 0.5026, 0.0005, 0.0019], ["Si", 0.6672, 0.3324, 0.0], ["Si", 0.8325, 0.6621, 0.9984], ["Si", 0.8331, 0.1658, 0.9995], ["C", 0.1644, 0.6688, 0.0117], ["C", 0.3356, 0.0016, 0.0143], ["C", 0.1643, 0.1659, 0.0143], ["C", 0.3316, 0.4999, 0.0142], ["C", 0.4984, 0.8311, 0.0139], ["C", 0.5016, 0.3364, 0.0131], ["C", 0.6687, 0.6671, 0.013], ["C", 0.8299, 0.9983, 0.0136], ["C", 0.6687, 0.1676, 0.0141], ["C", 0.8321, 0.4986, 0.0136], ["C", 0.9996, 0.8319, 0.0123], ["C", 0.9985, 0.3342, 0.0133], ["Si", 0.1659, 0.6671, 0.0539], ["Si", 0.3335, 0.9997, 0.0549], ["Si", 0.166, 0.1664, 0.055], ["Si", 0.333, 0.4999, 0.0549], ["Si", 0.4997, 0.8326, 0.0548], ["Si", 0.5009, 0.3344, 0.0545], ["Si", 0.6675, 0.6667, 0.0542], ["Si", 0.8322, 0.9994, 0.0546], ["Si", 0.6676, 0.1673, 0.0549], ["Si", 0.833, 0.4996, 0.0544], ["Si", 0.9998, 0.8325, 0.0541], ["Si", 0.9991, 0.3336, 0.0544], ["C", 0.1667, 0.5, 0.0683], ["C", 0.3333, 0.8333, 0.0683], ["C", 0.1667, 1.0, 0.0683], ["C", 0.3333, 0.3333, 0.0683], ["C", 0.5, 0.6667, 0.0683], ["C", 0.5, 0.1667, 0.0683], ["C", 0.6667, 0.5, 0.0683], ["C", 0.8333, 0.8333, 0.0683], ["C", 0.6667, 1.0, 0.0683], ["C", 0.8333, 0.3333, 0.0683], ["C", 0.0, 0.6667, 0.0683], ["C", 0.0, 0.1667, 0.0683], ["Si", 0.1667, 0.5, 0.1094], ["Si", 0.3333, 0.8333, 0.1094], ["Si", 0.1667, 1.0, 0.1094], ["Si", 0.3333, 0.3333, 0.1094], ["Si", 0.5, 0.6667, 0.1094], ["Si", 0.5, 0.1667, 0.1094], ["Si", 0.6667, 0.5, 0.1094], ["Si", 0.8333, 0.8333, 0.1094], ["Si", 0.6667, 1.0, 0.1094], ["Si", 0.8333, 0.3333, 0.1094], ["Si", 0.0, 0.6667, 0.1094], ["Si", 0.0, 0.1667, 0.1094], ["C", 0.1667, 0.6667, 0.1231], ["C", 0.3333, 0.0, 0.1231], ["C", 0.1667, 0.1667, 0.1231], ["C", 0.3333, 0.5, 0.1231], ["C", 0.5, 0.8333, 0.1231], ["C", 0.5, 0.3333, 0.1231], ["C", 0.6667, 0.6667, 0.1231], ["C", 0.8333, 0.0, 0.1231], ["C", 0.6667, 0.1667, 0.1231], ["C", 0.8333, 0.5, 0.1231], ["C", 0.0, 0.8333, 0.1231], ["C", 0.0, 0.3333, 0.1231], ["Si", 0.1667, 0.6667, 0.1641], ["Si", 0.3333, 0.0, 0.1641], ["Si", 0.1667, 0.1667, 0.1641], ["Si", 0.3333, 0.5, 0.1641], ["Si", 0.5, 0.8333, 0.1641], ["Si", 0.5, 0.3333, 0.1641], ["Si", 0.6667, 0.6667, 0.1641], ["Si", 0.8333, 0.0, 0.1641], ["Si", 0.6667, 0.1667, 0.1641], ["Si", 0.8333, 0.5, 0.1641], ["Si", 0.0, 0.8333, 0.1641], ["Si", 0.0, 0.3333, 0.1641], ["C", 1.0, 0.5, 0.1776], ["C", 0.1667, 0.8333, 0.1776], ["C", 0.0, 0.0, 0.1776], ["C", 0.1667, 0.3333, 0.1776], ["C", 0.3333, 0.6667, 0.1776], ["C", 0.3333, 0.1667, 0.1776], ["C", 0.5, 0.5, 0.1776], ["C", 0.6667, 0.8333, 0.1776], ["C", 0.5, 1.0, 0.1776], ["C", 0.6667, 0.3333, 0.1776], ["C", 0.8333, 0.6667, 0.1776], ["C", 0.8333, 0.1667, 0.1776], ["Si", 1.0, 0.5, 0.2188], ["Si", 0.1667, 0.8333, 0.2188], ["Si", 0.0, 0.0, 0.2188], ["Si", 0.1667, 0.3333, 0.2188], ["Si", 0.3333, 0.6667, 0.2188], ["Si", 0.3333, 0.1667, 0.2188], ["Si", 0.5, 0.5, 0.2188], ["Si", 0.6667, 0.8333, 0.2188], ["Si", 0.5, 1.0, 0.2188], ["Si", 0.6667, 0.3333, 0.2188], ["Si", 0.8333, 0.6667, 0.2188], ["Si", 0.8333, 0.1667, 0.2188], ["C", 0.1667, 0.6667, 0.2325], ["C", 0.3333, 0.0, 0.2325], ["C", 0.1667, 0.1667, 0.2325], ["C", 0.3333, 0.5, 0.2325], ["C", 0.5, 0.8333, 0.2325], ["C", 0.5, 0.3333, 0.2325], ["C", 0.6667, 0.6667, 0.2325], ["C", 0.8333, 0.0, 0.2325], ["C", 0.6667, 0.1667, 0.2325], ["C", 0.8333, 0.5, 0.2325], ["C", 0.0, 0.8333, 0.2325], ["C", 0.0, 0.3333, 0.2325], ["H", 0.1667, 0.6667, 0.2557], ["H", 0.3333, 0.0, 0.2557], ["H", 0.1667, 0.1667, 0.2557], ["H", 0.3333, 0.5, 0.2557], ["H", 0.5, 0.8333, 0.2557], ["H", 0.5, 0.3333, 0.2557], ["H", 0.6667, 0.6667, 0.2557], ["H", 0.8333, 0.0, 0.2557], ["H", 0.6667, 0.1667, 0.2557], ["H", 0.8333, 0.5, 0.2557], ["H", 0.0, 0.8333, 0.2557], ["H", 0.0, 0.3333, 0.2557], ["Ta", 0.6806, 0.4811, 0.7074], ["O", 0.1818, 0.4272, 0.7947], ["O", 0.6426, 0.3147, 0.6304], ["O", 0.1568, 0.8426, 0.6312], ["O", 0.6475, 0.819, 0.9636], ["O", 0.0304, 0.1171, 0.8009], ["O", 0.5038, 0.5169, 0.6299], ["Ta", 0.1683, 0.038, 0.6597], ["O", 0.9787, 0.6316, 0.9055], ["O", 0.5369, 0.3202, 0.6873], ["O", 0.4256, 0.1364, 0.8227], ["O", 0.8015, 0.3395, 0.8576], ["O", 0.6643, 0.4083, 0.81], ["O", 0.7899, 0.0007, 0.6925], ["Nb", 0.702, 0.9706, 0.7322], ["O", 0.0806, 0.3595, 0.7423], ["Ta", 0.5052, 0.5998, 0.7612], ["O", 0.0369, 0.863, 0.6789], ["O", 0.1401, 0.1699, 0.7373], ["O", 0.3671, 0.6609, 0.7671], ["Nb", 0.5451, 0.8781, 0.8723], ["O", 0.8178, 0.756, 0.8934], ["O", 0.7276, 0.0389, 0.8575], ["Ta", 0.6263, 0.5851, 0.8839], ["O", 0.9629, 0.2019, 0.9087], ["O", 0.053, 0.5596, 0.8201], ["Ta", 0.8507, 0.5166, 0.9339], ["O", 0.6877, 0.4899, 0.9121], ["O", 0.266, 0.2535, 0.8421], ["Ta", 0.8297, 0.2057, 0.881], ["O", 0.5236, 0.8177, 0.6751], ["Ta", 0.5068, 0.6428, 0.6603], ["O", 0.4717, 0.7896, 0.9106], ["O", 0.9976, 0.2576, 0.856], ["O", 0.6446, 0.1369, 0.678], ["O", 0.8145, 0.1319, 0.6311], ["Ta", 0.6334, 0.1515, 0.9377], ["O", 0.6571, 0.7965, 0.7527], ["Nb", 0.0721, 0.1449, 0.8417], ["O", 0.4366, 0.9848, 0.8711], ["O", 0.7699, 0.3842, 0.7289], ["O", 0.0074, 0.9719, 0.8609], ["O", 0.5401, 0.9634, 0.7293], ["O", 0.4573, 0.1206, 0.9214], ["Ta", 0.0309, 0.1701, 0.943], ["O", 0.8568, 0.5779, 0.6869], ["O", 0.8376, 0.1607, 0.9633], ["O", 0.3297, 0.167, 0.9669], ["O", 0.3331, 0.6614, 0.9645], ["O", 0.6599, 0.8261, 0.6317], ["Nb", 0.8967, 0.359, 0.753], ["O", 0.1546, 0.3293, 0.9655], ["O", 0.6226, 0.6126, 0.6856], ["Ta", 0.1533, 0.4894, 0.6569], ["O", 0.0517, 0.5725, 0.7595], ["O", 0.5349, 0.4381, 0.8555], ["O", 0.8665, 0.6277, 0.8492], ["O", 0.797, 0.3178, 0.9159], ["Ta", 0.9955, 0.7899, 0.8778], ["Nb", 0.3403, 0.9322, 0.8345], ["Ta", 0.1929, 0.6244, 0.7873], ["O", 0.5137, 0.0119, 0.6318], ["O", 0.4312, 0.8095, 0.8375], ["O", 0.8579, 0.6677, 0.6305], ["O", 0.5092, 0.5309, 0.7971], ["O", 0.1547, 0.8402, 0.8489], ["O", 0.0552, 0.3543, 0.6864], ["Nb", 0.1905, 0.327, 0.7116], ["O", 0.6764, 0.3228, 0.9639], ["Nb", 0.4866, 0.6777, 0.9416], ["Nb", 0.4685, 0.3347, 0.8192], ["O", 0.6351, 0.5389, 0.7415], ["O", 0.1551, 0.351, 0.6297], ["Ta", 0.8529, 0.4704, 0.8275], ["O", 0.3385, 0.1636, 0.6306], ["O", 0.4806, 0.5553, 0.9099], ["O", 0.3561, 0.4451, 0.7355], ["O", 0.2689, 0.82, 0.7974], ["Nb", 0.0017, 0.6916, 0.6597], ["Ta", 0.2612, 0.0331, 0.9346], ["O", 0.5239, 0.0108, 0.9664], ["O", 0.673, 0.0537, 0.9078], ["Ta", 0.5123, 0.1757, 0.659], ["O", 0.1725, 0.1453, 0.9232], ["O", 0.1391, 0.6463, 0.675], ["O", 0.8329, 0.6425, 0.963], ["O", 0.0284, 0.0159, 0.6302], ["O", 0.3249, 0.5085, 0.6791], ["O", 0.4928, 0.5239, 0.9649], ["O", 0.1909, 0.876, 0.9629], ["O", 0.1861, 0.1908, 0.6818], ["O", 0.98, 0.496, 0.963], ["Ta", 0.6819, 0.9974, 0.66], ["O", 0.9859, 0.0022, 0.9653], ["O", 0.0072, 0.5081, 0.631], ["O", 0.3343, 0.0355, 0.6755], ["O", 0.5975, 0.7335, 0.8657], ["O", 0.3305, 0.2683, 0.7854], ["O", 0.8489, 0.3531, 0.7906], ["Nb", 0.1621, 0.2642, 0.7752], ["O", 0.3309, 0.6455, 0.6318], ["O", 0.8201, 0.1504, 0.751], ["O", 0.1477, 0.9056, 0.9047]]}, "definitions": "The barrier for holes is the channel's valence edge less the insulator's, and that for electrons is the insulator's conduction edge less the channel's. By our own rule, the glass's valence edge passes over one filled level for every 20 anions, which in oxides usually puts it 0.2 to 0.7 eV under the highest, and with nitrogen can put it further. Its conduction edge passes over up to as many empty levels that are spread over fewer than ten atoms.", "run_times": ["r²SCAN and HSE06 on the channel's crystal (8 atoms): 8 s on 16 vCPUs (Intel Xeon).", "melt, quench and vibrations of the glass with PET-MAD, 6 runs (98 atoms): 1,461 to 2,230 s each on 4 vCPUs (AMD EPYC).", "r²SCAN relaxation of the glass in the DFT code, 6 runs (98 atoms): 199 to 407 s each on 16 vCPUs (AMD EPYC).", "levels of the glass in the DFT code, once with HSE06 and twice with dielectric-dependent PBE0, 6 runs (98 atoms): 219 to 662 s each on 16 vCPUs (AMD EPYC, Intel Xeon).", "melt and quench of the insulator on the channel with PET-MAD, 10 runs (271 atoms): 981 to 1,884 s each on 16 vCPUs (AMD EPYC, Intel Xeon).", "r²SCAN relaxation of the stack in the DFT code, 10 runs (367 atoms): 191 to 363 s each on 16 vCPUs (AMD EPYC)."]}